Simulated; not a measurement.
{"formula": "Rb2NaNpO4", "space_group": "P2/m", "property": "refractive index and optical absorption", "method": {"name": "r²SCAN by independent particles, moved to HSE06's gap, without excitons, local fields, phonons or spin–orbit coupling", "program": "dft", "known_error": "We have no test on magnets, and in our tests on 54 other crystals with direct gaps over 1.2 eV, it missed the refractive index measured below the gap by 3% on average."}, "notes": ["Spin–orbit coupling, which is left out, splits a partly filled f shell, and may change the gap and this spectrum markedly.", "The onsets share the error of HSE06's gap. We have no test on such magnets, and in our tests on four magnetic dioxides of actinides HSE06 missed the measured gap by 0.3 eV on average.", "Coordinates of k are in the reciprocal axes of the conventional cell.", "The remaining notes are on the crystal's structure and ground state.", "A partly filled 5f shell has several states in r²SCAN, and a calculation can end in one that is up to 0.1 eV per atom above the lowest, with another gap and another ranking of the magnetic orders.", "The ground state's moments on neptunium are the spins alone, without the orbital moments that spin–orbit coupling brings. The real moments on neptunium, and their order, may be quite different, or they may vanish.", "r²SCAN puts the filled 5f levels of neptunium too high and the empty ones too low, so the real gap may be much wider than r²SCAN's, as it was by 1.5 to 2 eV in our tests of three dioxides.", "With spin–orbit coupling a gap in r²SCAN is usually too narrow, so it needn't be nearer the real one than the gap without.", "r²SCAN can choose the wrong magnetic order, or give one to a crystal that really has none."], "caution": "Some of these results are doubtful; see the notes after them.", "structure": {"cell": {"a": 5.994, "b": 3.565, "c": 6.73, "beta": 107.53}, "sites": [["Rb", "1a", 0, 0, 0], ["Rb", "1e", 0.5, 0.5, 0], ["Na", "1f", 0, 0.5, 0.5], ["Np", "1g", 0.5, 0, 0.5], ["O", "2m", 0.2862, 0, 0.675], ["O", "2n", 0.2937, 0.5, 0.3175]], "relaxed_in": "r²SCAN", "starting_structure": "a calculated one from the Alexandria database"}, "values": {"refractive_index_at_long_wavelengths": 1.82, "electronic_permittivity": 3.32, "refractive_index_at_589_nm": 1.87, "refractive_index_at_589_nm_by_polarisation": {"at 54° from c": 1.73, "at 36° from a": 1.89, "along b": 1.97}, "birefringence_at_long_wavelengths": 0.177, "birefringence_at_589_nm": 0.238, "abbe_number": 21, "onset_of_direct_absorption_at_1_per_μm_eV": 3.47, "onset_above_band_gap_eV": 0.17, "onset_of_direct_absorption_at_10_per_μm_eV": 3.5, "direct_absorption_at_589_nm_per_μm": 0, "efficiency_of_an_ideal_solar_cell_0.5_μm_thick_by_direct_absorption_percent": 1.3}, "ground_state": {"method": "r²SCAN", "program": "dft", "energy_above_hull_meV_per_atom": 0, "magnetic_order": "ferromagnetic", "kind_of_order_is_decided_in_this_method": false}, "notes_on_the_results": {"notes": ["Every transition is moved up by 2.15 eV, which makes the least direct gap 3.47 eV, as in HSE06. The band gap in HSE06 is 3.30 eV, and without phonons nothing is absorbed between the two.", "The transition across r²SCAN's least direct gap, at the zone-boundary point k = (0, 0, 0.5), is forbidden or nearly so: its Kane energy 2|p|²/m is under 0.01 eV. No transition at that point up to 3.0 eV higher has a mean Kane energy of 1 eV. But absorption is strong just above that gap, so the transition across the least direct gap doesn't describe the edge.", "Some polarisation reaches 1 per μm at 3.47 eV, and at 5.48 eV all of them do, a spread of 2.00 eV. The first polarisation lies along b and the last at 19° from a, 90° apart. In between, the strongest absorption falls back to 0.44 per μm, at 4.46 eV.", "Up to 10 eV, the mean ε₂, smoothed by 0.1 eV, has peaks of 2.2 at 3.6 eV, 1.4 at 6.3 eV, 3.7 at 8.4 eV and 4.0 at 9.1 eV.", "The shift exceeds the gap that it corrects, so the strength of the absorption near the edge is uncertain. Where that absorption is strong, the index is uncertain too, even at long wavelengths. In a magnet one shift for all transitions is crude, and those within an ion's own shell, which colour many such crystals, are missing. With Np, spin–orbit coupling could lower the edge by anything from almost nothing to about 1.2 eV, and no value from this spectrum is corrected for that. If p, d or f levels of Np form a band edge, spin–orbit coupling mixes them, which can brighten a weak or forbidden transition, though not one that parity forbids, and can shrink the spread between polarisations. r²SCAN misplaces the f levels of Np, so the transitions from or to them are unreliable.", "The remaining notes are on the crystal's structure and ground state.", "The magnetic order is undecided, since the lowest states are too close to rank with confidence."]}, "run_times": {"this_property": ["HSE06 single point with band energies, 2 runs (8 atoms, 50 k-points, bands at 10 k-points, spin-polarised): 1.9 to 2.7 min each on 16 vCPUs (Intel Xeon).", "PBEsol+U single point, 2 runs (8 atoms, 24 k-points, spin-polarised): 9 to 15 s each on 4 vCPUs (Intel Xeon).", "PBEsol+U search for the lowest filling of the orbitals (8 atoms, 24 k-points, spin-polarised, light settings): 31 s on 4 vCPUs (Intel Xeon).", "r²SCAN single point with independent-particle optics, 2 runs (8 atoms, 288 k-points, spin-polarised): 45 s (1 k-point for the optics, 24 empty bands) and 1.8 min (41 empty bands, k·p interpolation between the k-points) on 16 vCPUs (Intel Xeon).", "Together these used 1.9 vCPU-hours."]}}